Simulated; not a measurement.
{"formula": "MgZrNi2Sb2", "space_group": "I-42d", "property": "dielectric response", "method": {"name": "r²SCAN perturbation theory, at 0 K", "program": "dft"}, "notes": ["In our tests on crystals that have gaps under 1.5 eV and no Pb or Bi, the electronic permittivity was up to 40% off.", "The indices and the reflectance, at normal incidence, hold well below the gap and above the vibrations, and the polarisability is by Clausius and Mossotti's relation. A single permittivity is a mean over directions, and the single index and the reflectance follow from the mean electronic permittivity. The principal indices are listed lowest first, and the birefringence is their spread.", "Tensors have x along a and y in the plane of a and b, and a Born tensor is that of the atom at its site's listed position, with a row for each direction of the field.", "The listed frequencies are harmonic, at Γ and transverse, with each degenerate set given once. Stability away from Γ wasn't calculated.", "The static permittivity is for a cell that keeps its shape, so it leaves out any part from a piezoelectric strain.", "The values leave out spin–orbit coupling."], "caution": "Some of these results are doubtful; see the notes after them.", "values": {"static_permittivity": 23.6, "electronic_permittivity": 18.6, "ionic_permittivity": 4.94, "refractive_index": 4.32, "principal_refractive_indices": [4.273, 4.338, 4.338], "birefringence": 0.065, "reflectance_below_the_gap": 0.389, "electronic_polarisability_Å3_per_formula_unit": 22.9, "static_permittivity_tensor": [[23.7, 0, 0], [0, 23.7, 0], [0, 0, 23.3]], "electronic_permittivity_tensor": [[18.8, 0, 0], [0, 18.8, 0], [0, 0, 18.3]], "born_charges_e": [{"site": "Mg", "mean": 2.3, "tensor": [[2.3, 0.06, 0], [-0.06, 2.3, 0], [0, 0, 2.31]]}, {"site": "Zr", "mean": 2.07, "tensor": [[2.13, -0.18, 0], [0.18, 2.13, 0], [0, 0, 1.95]]}, {"site": "Ni", "mean": -2.91, "tensor": [[-2.95, 0, 0], [0, -2.94, 0.28], [0, 0.89, -2.85]]}, {"site": "Sb", "mean": 0.72, "tensor": [[0.8, -0.16, 0], [-0.09, 0.66, 0], [0, 0, 0.72]]}], "infrared_active_frequencies_cm-1": [110, 115, 123, 166, 169, 175, 196, 201, 219, 230, 238, 244, 249, 250], "permittivity_that_each_adds": [0.07, 0.04, 0.01, 0.03, 0.01, 0.34, 0.0, 0.43, 0.7, 1.94, 0.07, 0.51, 0.15, 0.63], "other_optical_frequencies_cm-1": [115, 143, 143, 178, 206, 213, 214, 219, 259], "highest_polar_longitudinal_frequency_cm-1": 267}, "structure": {"cell": {"a": 6.079, "c": 12.156}, "sites": [["Mg", "4a", 0, 0, 0], ["Zr", "4b", 0, 0, 0.5], ["Ni", "8d", 0.261, 0.25, 0.125], ["Sb", "8c", 0, 0, 0.2457]], "relaxed_in": "r²SCAN", "starting_structure": "a calculated one from the Open Quantum Materials Database"}, "ground_state": {"method": "r²SCAN", "program": "dft", "energy_above_hull_meV_per_atom": 0, "magnetic_order": "none"}, "notes_on_the_results": {"notes": ["The k-mesh may be coarse for the vibrations. It wasn't refined further, since a small error in their forces would change the static permittivity by under 4%.", "The least direct gap is only 0.35 eV in r²SCAN, whose gaps are usually too narrow, so the electronic permittivity and the figures that grow with it may be too large. In our tests r²SCAN's ε∞ was 7% above measurement in GaAs, but 29% in Cu₂O, whose band edge has d states.", "Of the 4.94 that the ions add to the mean permittivity, 1.94 comes from the vibration at 230 cm⁻¹ (kinetic energy 45% Zr, 35% Ni and 12% Mg), 0.70 from that at 219 cm⁻¹ (57% Ni and 37% Zr) and 0.63 from that at 250 cm⁻¹ (85% Mg and 10% Ni). The lowest vibration that adds 0.1 or more is at 175 cm⁻¹ (48% Ni, 29% Zr and 16% Sb), and adds 0.34. The polar vibrations' mean frequency, weighted by what each adds and taken over inverse squares, is 220 cm⁻¹. That leaves out those under 115 cm⁻¹, which together add only 0.07.", "The lowest optical vibration's kinetic energy is 79% Sb and 11% Zr, and the highest one's 79% Mg and 17% Sb.", "The remaining notes are on the crystal's structure and ground state.", "Without spin–orbit coupling, a narrow gap in r²SCAN of a compound of Sb, Te, Hg or Tl can be too wide as well as too narrow."], "on_the_method": {"known_error": "In our tests against measurements, in r²SCAN, electronic permittivities over 5, in transition metals' compounds, were typically 16% too high (12 crystals), and static ones from 20 to 40 were 16% off (20, mostly measured at room temperature)."}}, "run_times": {"this_property": ["r²SCAN DFPT Γ-point phonons, permittivity and Born charges with their ground state (12 atoms, 200 k-points, further k-points of its own for the field's response): 99 s on 16 vCPUs (AMD EPYC)."]}}